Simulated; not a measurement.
{"formula": "CuAlSeS", "space_group": "I2_12_12_1", "property": "lattice thermal conductivity", "of": {"temperature_K": 300}, "method": {"name": "the phonons' Boltzmann equation with three-phonon, four-phonon and isotope scattering, and wave-like tunnelling between branches, on forces from r²SCAN", "program": "The DFT code, phono3py 4.13 and FourPhonon 1.3, with our own scripts for the force constants", "known_error": "In our test of r²SCAN near 300 K on 44 crystals that are bonded in three dimensions, it lay typically 13% above single crystals' measured values and 50% above polycrystals', and one in ten was off by a factor of 2."}, "notes": ["Se and S are ordered here on sites with like surroundings, over which a real sample may mix them at random. The conductivity is the ordered model's. Scattering by disorder is left out, so the disordered alloy's may be several times lower, above all where it mixes unlike masses.", "The conductivity is a mean over directions, for the perfect lattice as it is at 0 K, whether or not that survives to this temperature.", "The force constants were fitted to the forces in 178 randomly displaced supercells, with Born charges found by perturbation theory with r²SCAN.", "The strongest bonds set the cubic forces' share, which says little of a loosely held atom.", "The carriers' medians are weighted by the heat that each mode carries, and that of the free path needn't be the product of the other two. These medians follow whichever modes still carry the heat, so more scattering can raise them.", "Branches are counted from the lowest at each wavevector.", "The phonons' mesh has 1,210 wavevectors, and a listed mode's share of the heat is that of all its equivalent wavevectors together. The modes nearest Γ also stand for the longer waves that the mesh misses, so their shares, and those of the lowest frequencies, depend on the mesh.", "Tunnelling between branches is in the conductivity, and is left out of the shares of the heat and of the medians.", "The grains' walls are taken to scatter every phonon. The values by axis within one grain have the bulk crystal's tunnelling.", "Wavevectors q are in the reciprocal axes of the conventional cell.", "The remaining notes are on the crystal's structure and ground state.", "r²SCAN puts Cu's and Ag's filled d levels too high, so such a compound's gap is typically 0.6 to 1.1 eV too narrow, and can close."], "values": {"conductivity_W_per_m_K": 5.2, "conductivity_by_axis_W_per_m_K": {"a": 5.3, "b": 5.0, "c": 5.2}, "isotopically_pure_conductivity_W_per_m_K": 5.2, "conductivity_in_100_nm_grains_W_per_m_K": 2.3, "conductivity_by_axis_within_one_100_nm_grain_W_per_m_K": {"a": 2.4, "b": 2.3, "c": 2.3}, "frequency_below_which_heat_is_carried_in_100_nm_grains_cm-1": {"50%": 47, "90%": 141}, "percent_of_heat_by_the_lowest_three_branches_in_100_nm_grains": 80, "lattice_thermal_diffusivity_mm2_per_s": 2.8, "isochoric_heat_capacity_MJ_per_m3_K": 1.86, "heat_carriers": {"median_free_path_nm": 140, "median_speed_km_per_s": 2.6, "median_lifetime_ps": 51, "percent_of_heat_capacity_that_carries_half_the_heat": 0.35}, "frequency_below_which_heat_is_carried_cm-1": {"50%": 35, "90%": 66}, "percent_of_heat_by_frequency_cm-1": {"0 to 20": 21, "20 to 40": 39, "40 to 60": 28, "60 to 80": 5, "80 to 100": 2, "100 to 120": 1, "120 to 140": 1, "over 140": 4}, "percent_of_heat_by_branch": {"1": 40, "2": 36, "3": 16, "4": 1, "5": 1, "6": 0, "7 to 24": 6}, "modes_that_carry_the_most_heat": [{"branch": 2, "at": "q = (1/11, 0, 0)", "equivalent_wavevectors": 2, "frequency_cm-1": 18, "speed_km_per_s": 3.2, "lifetime_ps": 250, "percent_of_heat": 3.9}, {"branch": 2, "at": "q = (0, 1/11, 0)", "equivalent_wavevectors": 2, "frequency_cm-1": 19, "speed_km_per_s": 3.1, "lifetime_ps": 260, "percent_of_heat": 3.7}, {"branch": 2, "at": "q = (0, 0, 1/5)", "equivalent_wavevectors": 2, "frequency_cm-1": 20, "speed_km_per_s": 3.1, "lifetime_ps": 180, "percent_of_heat": 3.2}, {"branch": 1, "at": "q = (1/11, 1/11, 1/5)", "equivalent_wavevectors": 8, "frequency_cm-1": 25, "speed_km_per_s": 2.3, "lifetime_ps": 120, "percent_of_heat": 3.1}, {"branch": 1, "at": "q = (1/11, 0, 1/5)", "equivalent_wavevectors": 4, "frequency_cm-1": 18, "speed_km_per_s": 2.2, "lifetime_ps": 220, "percent_of_heat": 3.0}, {"branch": 3, "at": "q = (0, 0, 1/5)", "equivalent_wavevectors": 2, "frequency_cm-1": 32, "speed_km_per_s": 4.9, "lifetime_ps": 59, "percent_of_heat": 2.5}, {"branch": 1, "at": "q = (1/11, 0, 0)", "equivalent_wavevectors": 2, "frequency_cm-1": 18, "speed_km_per_s": 3.1, "lifetime_ps": 170, "percent_of_heat": 2.4}, {"branch": 3, "at": "q = (0, 1/11, 1/5)", "equivalent_wavevectors": 4, "frequency_cm-1": 44, "speed_km_per_s": 5.0, "lifetime_ps": 34, "percent_of_heat": 2.3}], "heat_capacity_weighted_anharmonic_linewidth_percent_of_frequency": 2.7, "cubic_forces_at_classical_thermal_displacements_percent_of_harmonic": 20, "four_phonon_percent_of_heat_carrying_phonons_scattering": 13, "tunnelling_percent_of_conductivity": 2}, "structure": {"cell": {"a": 5.447, "b": 5.436, "c": 10.765}, "sites": [["Cu", "4c", 0, 0.25, 0.1395], ["Al", "4c", 0, 0.25, 0.6297], ["Se", "4b", 0.25, 0.4978, 0], ["S", "4a", 0.2614, 0, 0.25]], "relaxed_in": "r²SCAN", "starting_structure": "a calculated one from the Materials Project"}, "ground_state": {"method": "r²SCAN", "program": "dft", "energy_above_hull_meV_per_atom": 9, "magnetic_order": "none"}, "notes_on_the_results": {"notes": ["The conductivity would be 15% higher without four-phonon scattering, and unchanged in the relaxation-time approximation.", "Our own correction for the longest sound waves, which phono3py's mesh samples poorly, gives 18% of the conductivity.", "Tunnelling isn't calculated again for the mean values without four-phonon scattering, with one isotope of each element and in grains, but is held at 0.12 W/(m K).", "By the fitted force constants, the lowest optical mode at Γ is 66 cm⁻¹, with 68% of its kinetic energy on Cu and 19% on Se; and the lowest mode of the waves that double the cell, at the zone-boundary point q = (0, 0, 1), is 58 cm⁻¹, with 61% of its kinetic energy on Cu and 36% on Se.", "A separate calculation of its harmonic spectrum, by frozen waves, found no imaginary mode at its own wavevectors."]}, "run_times": {"this_property": ["Drawing of randomly displaced supercells: 1 s on 4 vCPUs (AMD EPYC).", "r²SCAN single point, 78 runs: from 8 s (40 atoms, 9 k-points) to 23 s (40 atoms, 12 k-points) on 16 vCPUs, summing to 16 min.", "r²SCAN single point, 104 runs: from 10 s (24 atoms, 12 k-points) to 33 s (40 atoms, 2×2×2 k-mesh) on 4 vCPUs (AMD EPYC), summing to 40 min.", "r²SCAN DFPT permittivity and Born charges with their ground state (8 atoms, 96 k-points, further k-points of its own for the field's response): 18 s on 16 vCPUs (AMD EPYC).", "phono3py and FourPhonon, phonon Boltzmann transport with three-phonon scattering and randomly sampled four-phonon processes, after a fit of force constants to given forces (8 atoms, 1,210 three-phonon q-points): 4.2 min on 16 vCPUs (Intel Xeon).", "Together these used 8.0 vCPU-hours."]}}